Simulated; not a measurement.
{"formula": "MgGa2O4", "space_group": "Cm", "property": "electric field gradients and quadrupole couplings", "method": {"name": "r²SCAN", "program": "dft", "known_error": "In our tests on 74 crystals, 83 quadrupole couplings of various elements lay typically 10% from the measured ones, and within 25% four times in five, though small ones can be far off."}, "notes": ["The gradients are for atoms at rest. Vzz is the tensor's principal value of largest size. A coupling is the size of eQVzz/h, for the isotope's tabulated quadrupole moment Q (Stone, IAEA, INDC(NDS)-0833, 2021). A site's number counts its element's sites in the structure's order.", "The remaining notes are on the crystal's structure and ground state.", "The gap in r²SCAN is typically 20 to 30% too narrow, by our tests."], "caution": "Some of these results are doubtful; see the notes after them.", "structure": {"cell": {"a": 10.115, "b": 5.895, "c": 14.3, "beta": 90.08}, "sites": [["Mg", "2a", 0, 0, 0], ["Mg", "2a", 0.0052, 0, 0.6243], ["Mg", "2a", 0.1666, 0, 0.1664], ["Mg", "2a", 0.3327, 0, 0.3331], ["Mg", "2a", 0.5007, 0, 0.4984], ["Mg", "2a", 0.8347, 0, 0.834], ["Ga", "2a", 0.327, 0, 0.7068], ["Ga", "2a", 0.3402, 0, 0.9573], ["Ga", "2a", 0.6604, 0, 0.0444], ["Ga", "2a", 0.6666, 0, 0.6616], ["Ga", "2a", 0.6727, 0, 0.2868], ["Ga", "2a", 0.9932, 0, 0.3778], ["Ga", "4b", 0.0827, 0.247, 0.8342], ["Ga", "4b", 0.2487, 0.2527, 0.4985], ["Ga", "4b", 0.4166, 0.2499, 0.1667], ["O", "2a", 0.0073, 0, 0.7627], ["O", "2a", 0.1644, 0, 0.9129], ["O", "2a", 0.1705, 0, 0.4211], ["O", "2a", 0.3293, 0, 0.5766], ["O", "2a", 0.3379, 0, 0.0889], ["O", "2a", 0.4946, 0, 0.2445], ["O", "2a", 0.5077, 0, 0.7509], ["O", "2a", 0.6618, 0, 0.9103], ["O", "2a", 0.67, 0, 0.4177], ["O", "2a", 0.821, 0, 0.5782], ["O", "2a", 0.8381, 0, 0.0871], ["O", "2a", 0.9954, 0, 0.2445], ["O", "4b", 0.075, 0.2413, 0.0868], ["O", "4b", 0.096, 0.2701, 0.5796], ["O", "4b", 0.2417, 0.2641, 0.7504], ["O", "4b", 0.2584, 0.2408, 0.2448], ["O", "4b", 0.4078, 0.2418, 0.4204], ["O", "4b", 0.4242, 0.2568, 0.9131]], "relaxed_in": "r²SCAN", "starting_structure": "a calculated one from the Alexandria database"}, "values": {"sites": {"Mg1": {"Vzz_1e21_V_per_m2": 0.6, "asymmetry": 0.74, "isotope": "25Mg", "quadrupole_coupling_size_MHz": 2.87, "highest_NQR_line_MHz": 0.791}, "Mg2": {"Vzz_1e21_V_per_m2": 0.32, "asymmetry": 0.86, "isotope": "25Mg", "quadrupole_coupling_size_MHz": 1.55, "highest_NQR_line_MHz": 0.419}, "Mg3": {"Vzz_1e21_V_per_m2": 0.52, "asymmetry": 0.72, "isotope": "25Mg", "quadrupole_coupling_size_MHz": 2.48, "highest_NQR_line_MHz": 0.688}, "Mg4": {"Vzz_1e21_V_per_m2": 0.6, "asymmetry": 0.6, "isotope": "25Mg", "quadrupole_coupling_size_MHz": 2.89, "highest_NQR_line_MHz": 0.817}, "Mg5": {"Vzz_1e21_V_per_m2": 0.75, "asymmetry": 0.11, "isotope": "25Mg", "quadrupole_coupling_size_MHz": 3.6, "highest_NQR_line_MHz": 1.08}, "Mg6": {"Vzz_1e21_V_per_m2": 0.25, "asymmetry": 0.94, "isotope": "25Mg", "quadrupole_coupling_size_MHz": 1.22, "highest_NQR_line_MHz": 0.327}, "Ga1": {"Vzz_1e21_V_per_m2": 2.28, "asymmetry": 0.61, "Vzz_axis": "towards a neighbouring O", "isotope": "69Ga", "quadrupole_coupling_size_MHz": 9.41, "highest_NQR_line_MHz": 4.99}, "Ga2": {"Vzz_1e21_V_per_m2": 1.62, "asymmetry": 0.82, "Vzz_axis": "at 83° to its shortest bond (to O)", "isotope": "69Ga", "quadrupole_coupling_size_MHz": 6.71, "highest_NQR_line_MHz": 3.71}, "Ga3": {"Vzz_1e21_V_per_m2": 2.42, "asymmetry": 0.84, "Vzz_axis": "at 80° to its shortest bond (to O)", "isotope": "69Ga", "quadrupole_coupling_size_MHz": 10.0, "highest_NQR_line_MHz": 5.57}, "Ga4": {"Vzz_1e21_V_per_m2": 2.5, "asymmetry": 0.38, "Vzz_axis": "towards a neighbouring O", "isotope": "69Ga", "quadrupole_coupling_size_MHz": 10.3, "highest_NQR_line_MHz": 5.29}, "Ga5": {"Vzz_1e21_V_per_m2": 1.74, "asymmetry": 0.32, "Vzz_axis": "towards a neighbouring O", "isotope": "69Ga", "quadrupole_coupling_size_MHz": 7.21, "highest_NQR_line_MHz": 3.66}, "Ga6": {"Vzz_1e21_V_per_m2": 2.08, "asymmetry": 0.94, "Vzz_axis": "at 85° to its shortest bond (to O)", "isotope": "69Ga", "quadrupole_coupling_size_MHz": 8.58, "highest_NQR_line_MHz": 4.88}, "Ga7": {"Vzz_1e21_V_per_m2": 3.82, "asymmetry": 0.49, "Vzz_axis": "towards a neighbouring O", "isotope": "69Ga", "quadrupole_coupling_size_MHz": 15.8, "highest_NQR_line_MHz": 8.21}, "Ga8": {"Vzz_1e21_V_per_m2": -4.53, "asymmetry": 0.53, "Vzz_axis": "towards a neighbouring O", "isotope": "69Ga", "quadrupole_coupling_size_MHz": 18.7, "highest_NQR_line_MHz": 9.79}, "Ga9": {"Vzz_1e21_V_per_m2": -3.51, "asymmetry": 0.1, "Vzz_axis": "towards a neighbouring O", "isotope": "69Ga", "quadrupole_coupling_size_MHz": 14.5, "highest_NQR_line_MHz": 7.26}, "O1": {"Vzz_1e21_V_per_m2": -5.14, "asymmetry": 0.41, "isotope": "17O", "quadrupole_coupling_size_MHz": 3.18, "highest_NQR_line_MHz": 0.924}, "O2": {"Vzz_1e21_V_per_m2": -6.13, "asymmetry": 1.0, "isotope": "17O", "quadrupole_coupling_size_MHz": 3.79, "highest_NQR_line_MHz": 1.0}, "O3": {"Vzz_1e21_V_per_m2": 6.76, "asymmetry": 0.88, "isotope": "17O", "quadrupole_coupling_size_MHz": 4.18, "highest_NQR_line_MHz": 1.13}, "O4": {"Vzz_1e21_V_per_m2": 7.46, "asymmetry": 0.74, "isotope": "17O", "quadrupole_coupling_size_MHz": 4.62, "highest_NQR_line_MHz": 1.28}, "O5": {"Vzz_1e21_V_per_m2": 6.65, "asymmetry": 0.92, "isotope": "17O", "quadrupole_coupling_size_MHz": 4.11, "highest_NQR_line_MHz": 1.1}, "O6": {"Vzz_1e21_V_per_m2": 6.56, "asymmetry": 0.95, "isotope": "17O", "quadrupole_coupling_size_MHz": 4.06, "highest_NQR_line_MHz": 1.08}, "O7": {"Vzz_1e21_V_per_m2": 5.95, "asymmetry": 0.06, "isotope": "17O", "quadrupole_coupling_size_MHz": 3.68, "highest_NQR_line_MHz": 1.1}, "O8": {"Vzz_1e21_V_per_m2": 6.7, "asymmetry": 1.0, "isotope": "17O", "quadrupole_coupling_size_MHz": 4.15, "highest_NQR_line_MHz": 1.1}, "O9": {"Vzz_1e21_V_per_m2": 6.65, "asymmetry": 0.86, "isotope": "17O", "quadrupole_coupling_size_MHz": 4.11, "highest_NQR_line_MHz": 1.11}, "O10": {"Vzz_1e21_V_per_m2": -1.3, "asymmetry": 0.55, "isotope": "17O", "quadrupole_coupling_size_MHz": 0.802, "highest_NQR_line_MHz": 0.229}, "O11": {"Vzz_1e21_V_per_m2": 7.1, "asymmetry": 0.84, "isotope": "17O", "quadrupole_coupling_size_MHz": 4.4, "highest_NQR_line_MHz": 1.19}, "O12": {"Vzz_1e21_V_per_m2": 6.84, "asymmetry": 0.91, "isotope": "17O", "quadrupole_coupling_size_MHz": 4.23, "highest_NQR_line_MHz": 1.14}, "O13": {"Vzz_1e21_V_per_m2": 8.32, "asymmetry": 0.53, "isotope": "17O", "quadrupole_coupling_size_MHz": 5.15, "highest_NQR_line_MHz": 1.47}, "O14": {"Vzz_1e21_V_per_m2": -4.67, "asymmetry": 0.59, "isotope": "17O", "quadrupole_coupling_size_MHz": 2.89, "highest_NQR_line_MHz": 0.818}, "O15": {"Vzz_1e21_V_per_m2": 7.3, "asymmetry": 0.82, "isotope": "17O", "quadrupole_coupling_size_MHz": 4.52, "highest_NQR_line_MHz": 1.23}, "O16": {"Vzz_1e21_V_per_m2": 7.97, "asymmetry": 0.58, "isotope": "17O", "quadrupole_coupling_size_MHz": 4.93, "highest_NQR_line_MHz": 1.4}, "O17": {"Vzz_1e21_V_per_m2": 8.08, "asymmetry": 0.54, "isotope": "17O", "quadrupole_coupling_size_MHz": 5.0, "highest_NQR_line_MHz": 1.43}, "O18": {"Vzz_1e21_V_per_m2": 7.62, "asymmetry": 0.58, "isotope": "17O", "quadrupole_coupling_size_MHz": 4.72, "highest_NQR_line_MHz": 1.34}}}, "ground_state": {"method": "r²SCAN", "program": "dft", "energy_above_hull_meV_per_atom": 12, "magnetic_order": "none"}, "notes_on_the_results": {"notes": ["By Löwdin's projections, Ga7's p orbital along the axis of Vzz holds 0.43 electrons, and the two across it 0.45 each on average; Ga8's p orbital along the axis of Vzz holds 0.46 electrons, and the two across it 0.44 each on average; Ga9's p orbital along the axis of Vzz holds 0.46 electrons, and the two across it 0.44 each on average. These counts move charge from anions to cations, so they compare only between sites with like neighbours, and to about 0.03 electron. In our tests an imbalance of under 0.2 electron followed the gradient poorly.", "Where the asymmetry is near 1, Vzz's sign and axis say little.", "The remaining notes are on the crystal's structure and ground state.", "The crystal lies 12 meV per atom above another structure of this formula, one from OQMD in space group P4_122."]}, "run_times": {"this_property": ["r²SCAN single point with electric field gradients (42 atoms, 96 k-points): 28 s on 16 vCPUs (AMD EPYC).", "r²SCAN single point (42 atoms, 96 k-points): 42 s on 16 vCPUs (AMD EPYC).", "Together these used 19 vCPU-minutes."]}}